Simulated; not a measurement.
{"formula": "SnV2O6", "space_group": "C2/m", "property": "magnetic ground state among collinear orders", "method": {"name": "r²SCAN", "program": "dft", "known_error": "On oxides and halides that come out as metals without a U in our tests, it told rightly whether a magnet has a net moment or is an antiferromagnet in 25 of 44, and gave moments to 32 of 38 that have no magnetic order. Its competing phases and elements may have used one too. Put on one zero, their energies agreed within 0.13 meV per atom in nine of ten, but about one magnetic run in fifty ended in another state."}, "notes": ["The moments are spins alone, and a site's is that within a sphere whose radius is about 0.4 of its atom's shortest bond.", "A label such as O2 counts that element's sites, in the structure's order.", "The values with spin–orbit coupling rest on a further run, with no atom moved and the spins started along c. All the others leave it out.", "The polarisation is averaged over about 0.1 eV.", "Without a U, r²SCAN can turn an insulating oxide or halide with moments into a metal.", "r²SCAN can give a metal moments that are too large, or that the real one lacks, and can choose the wrong order."], "caution": "Some of these results are doubtful; see the notes after them.", "values": {"magnetic_order": "ferromagnetic", "kind_of_order_is_decided_in_this_method": false, "net_moment_μB_per_formula_unit": 2.0, "magnetisation_T": 0.23, "site_moments_μB": {"V": 0.76, "O2": -0.07}, "spin_polarisation_at_fermi_level_percent": 100, "whole_band_gap_of_the_insulating_spin_eV": 2.94, "with_spin_orbit": {"sizes_of_spin_moments_μB": {"V": 0.76}, "net_spin_moment_μB_per_formula_unit": 2.0}, "without_it_on_the_same_k_points": {"sizes_of_spin_moments_μB": {"V": 0.76}, "net_spin_moment_μB_per_formula_unit": 2.0}, "list_of_orders": [{"order": "parallel spins", "energy_meV_per_magnetic_atom": 0}, {"order": "spins opposed in none of the V–V pairs at 2.86 Å, none at 3.18 Å, none at 3.47 Å and all at 5.01 Å", "energy_meV_per_magnetic_atom": 1.1}, {"order": "spins opposed in none of the V–V pairs at 2.86 Å, half at 3.18 Å, none at 3.47 Å and all at 5.01 Å", "energy_meV_per_magnetic_atom": 4.8}, {"order": "spins opposed in none of the V–V pairs at 2.86 Å, all at 3.18 Å, none at 3.47 Å and none at 5.01 Å", "energy_meV_per_magnetic_atom": 8.6}, {"order": "spins opposed in all of the V–V pairs at 2.86 Å, half at 3.18 Å, all at 3.47 Å and half at 5.01 Å", "energy_meV_per_magnetic_atom": 94}]}, "structure": {"cell": {"a": 9.637, "b": 3.471, "c": 6.721, "beta": 116.88}, "sites": [["Sn", "2a", 0, 0, 0], ["V", "4i", 0.1663, 0, 0.6128], ["O", "4i", 0.0211, 0, 0.7076], ["O", "4i", 0.3024, 0, 0.4269], ["O", "4i", 0.3529, 0, 0.8893]], "relaxed_in": "r²SCAN", "starting_structure": "a calculated one from the Alexandria database"}, "ground_state": {"method": "r²SCAN", "program": "dft", "energy_above_hull_meV_per_atom": 88}, "notes_on_the_results": {"notes": ["By their coarse meshes of k-points, the list's energies can be several meV off.", "The magnetic order is undecided, since the lowest states are too close to rank with confidence. The values are for one of them. The pairs that O bridges at over 140° are V–O–V at 3.47 Å (149°).", "This is the lowest state found from 14 collinear starts. The list's distances and energies, per V, are from rougher runs with fewer k-points, on the structure relaxed from parallel spins. The list leaves out further states, from +10.8 up.", "It is a half-metal, with its gap in the minority spin."]}}